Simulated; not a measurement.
{"formula": "Ti3AlC2", "space_group": "P6_3/mmc", "property": "sound speeds, the Debye temperature, and rough estimates of the thermal conductivity", "method": {"name": "Christoffel's equation for sound, starting from the crystal as relaxed in PBEsol", "program": "dft", "run_in": "PBEsol", "by_quantity": ["Debye temperature, longitudinal speed of sound, transverse speed of sound: PBEsol, from the elastic constants"], "in_general": "The elastic constants, from strained cells in the ground state's own method, give the speeds and the Debye temperature. Cahill's model gives the conductivity of a glass, and Slack's formula a rough one for the crystal, with no scattering calculated and the anharmonicity guessed from Poisson's ratio. In our test on 51 measured crystals, with r²SCAN's elastic constants, Slack's was typically off by a factor of 2.6, either way. The ground state's own program gives the stresses. Our own scripts fit the elastic constants to them, and apply the published formulas."}, "structure": {"cell": {"a": 3.05, "c": 18.502}, "sites": [["Ti", "2a", 0, 0, 0], ["Ti", "4f", "1/3", "2/3", 0.1269], ["Al", "2b", 0, 0, 0.25], ["C", "4f", "1/3", "2/3", 0.5692]], "relaxed_in": "PBEsol", "starting_structure": "a calculated one from the Materials Project"}, "values": {"longitudinal_sound_speed_of_a_polycrystal_in_km/s": 8.96, "shear_sound_speed_of_a_polycrystal_in_km/s": 5.57, "Debye_mean_of_the_sound_speeds_in_km/s": 6.13, "highest_sound_speed_in_any_direction_in_km/s": 9.3, "lowest_sound_speed_in_any_direction_in_km/s": 5.39, "acoustic_impedance_of_a_polycrystal_in_MRayl": 38.8, "Debye_temperature_from_the_elastic_constants_in_K": 789, "least_lattice_thermal_conductivity_at_300_K_by_Cahill's_model_in_W/(m_K)": 1.48, "lattice_thermal_conductivity_at_300_K_by_Slack's_formula_in_W/(m_K)": null}, "notes_on_the_results": {"notes": ["Sound, from the elastic constants by the DFT code's PBEsol: in a polycrystal 8.96 km/s lengthwise and 5.57 in shear, from a bulk modulus of 168 GPa, a shear modulus of 135 GPa and a density of 4.33 g/cm³. Its acoustic impedance is 38.8 MRayl.", "The three waves' speeds in km/s are 9.30, 5.82 and 5.39 along a; 8.46, 5.39 and 5.39 along c. Over all directions they range from 5.39 to 9.30.", "Debye temperature: 789 K, from a mean speed of 6.13 km/s, which is over the single crystal's directions and weights the slowest waves most.", "Cahill's model gives 1.48 W/(m K) at 300 K for the conductivity that its lattice would have as a glass, which is roughly the least that it could have.", "In PBEsol it is a metal, whose electrons carry and scatter heat, so Slack's estimate is left out."]}, "run_times": {"this_calculation": ["PBEsol relaxation in a fixed cell for the elastic constants, 4 runs (12 atoms, 1,936 k-points): from 18 s (4 steps) to 70 s (5 steps) on 16 vCPUs, summing to 2.9 min."]}}